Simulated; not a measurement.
{"formula": "C15H19CuN3O2", "space_group": "P-1", "property": "relaxed structure and formation energy", "method": {"name": "r²SCAN+rVV10", "program": "dft", "known_error": "On molecular and organic crystals with hydrogen in our tests, none with a Hubbard U, it put 14 formation energies 0.1 eV per atom below their measured enthalpies, and made volumes 5% too small, on average. Its competing phases and elements may have used any of our builds. Put on one zero, their energies agreed within 0.13 meV per atom in nine of ten, but about one magnetic run in fifty ended in another state."}, "notes": ["The hull is built from a list of measured and predicted phases of these elements, in the same method. Most of those were relaxed by a learned potential and then loosely by DFT, which in a few left the potential's cell as it was.", "In our tests the cohesive energies of 22 transition metals missed by 0.4 eV per atom on average, and a compound carries its elements' errors in proportion.", "The formation energy leaves out zero-point energy, which matters with so much hydrogen.", "The cohesive energy is relative to free atoms, and not to free molecules.", "An organic compound can lie far above the hull and still keep, since its bonds change only over high barriers.", "The groups are judged by their atoms' distances, and leave out bonds to metals.", "A label such as N1 counts that element's sites, in the structure's order.", "The formation energy is relative to N₂ molecules, H₂ molecules, fcc Cu, graphite and O₂ molecules.", "Our list of phases has no other structure of this formula, so none was compared.", "r²SCAN binds monovalent Cu in oxides too weakly against divalent Cu and the metal, by about 0.1 eV for each Cu atom in our test against measurement. So it makes Cu₂O unstable against CuO and Cu, though the real one is stable.", "Without a U, the gap in r²SCAN+rVV10 of a compound with moments on an open d shell can be several times too narrow.", "r²SCAN+rVV10 can choose the wrong magnetic order, or give one to a crystal that really has none."], "caution": "Some of these results are doubtful; see the notes after them.", "values": {"formation_energy_eV_per_atom": -0.111, "energy_above_hull_meV_per_atom": 210, "cohesive_energy_eV_per_atom": 4.72, "band_gap_eV": 1.31, "gap_is_direct": true, "least_direct_gap_eV": 1.31, "density_g_per_cm3": 1.65, "volume_Å3_per_atom": 8.47, "magnetic_order": "antiferromagnetic", "kind_of_order_is_decided_in_this_method": true, "net_moment_μB_per_formula_unit": 0.0, "covalent_groups_of_non_metals_per_formula_unit": {"C15H19N3O2": 1}, "dimensions_of_bonding": 0, "is_polar": false, "nearest_neighbours_Å": {"H–C": 1.08, "N–O": 1.27, "N–C": 1.28, "C–O": 1.31, "C–C": 1.38, "Cu–O": 1.91}, "neighbours": {"N1": "2 C at 1.30 and 1.44 Å (125° apart) and 1 Cu at 1.91 Å", "N2": "1 O at 1.27 Å, 1 C at 1.33 Å (O–N–C 121°) and 1 Cu at 2.00 Å", "N3": "2 C at 1.28 and 1.48 Å (121° apart) and 1 Cu at 1.95 Å", "H1, H2, H3, H4, H5, H6, H7, H8, H9, H10, H11, H12, H13, H14, H15, H16, H17, H18 and H19": "1 C at 1.08 to 1.10 Å", "Cu": "2 O at 1.91 and 2.60 Å and 3 N (1 at 1.91, 1 at 1.95 and 1 at 2.00 Å) [1 more O at 2.94 Å]", "C1": "2 H at 1.10 Å (108° apart), 1 N at 1.44 Å and 1 C at 1.54 Å (N–C–C 109°)", "C2 and C5": "1 N at 1.30 to 1.33 Å and 2 C at 1.44 to 1.49 Å", "C3, C4, C6 and C9": "3 H at 1.09 to 1.10 Å and 1 C at 1.48 to 1.53 Å", "C7": "1 N at 1.48 Å and 3 C (1 at 1.52, 1 at 1.53 and 1 at 1.54 Å)", "C8": "1 H at 1.09 Å, 1 N at 1.28 Å and 1 C at 1.44 Å (N–C–C 125°)", "C10": "3 C (1 at 1.41, 1 at 1.43 and 1 at 1.44 Å)", "C11, C12, C14 and C15": "1 H at 1.08 to 1.09 Å and 2 C at 1.38 to 1.41 Å (C–C–C 119 to 122°)", "C13": "1 O at 1.31 Å and 2 C at 1.41 and 1.43 Å", "O1": "1 N at 1.27 Å", "O2": "1 C at 1.31 Å and 2 Cu at 1.91 and 2.60 Å"}, "shortest_distances_of_other_pairs_Å": {"Cu–C": 2.74, "Cu–Cu": 3.24}, "lowest_mixture_of_other_formulas": [{"formula": "NH3·H2O", "space_group": "Pbca", "share_of_atoms": 0.35, "formation_energy_eV_per_atom": -0.675}, {"formula": "C", "share_of_atoms": 0.338}, {"formula": "CH4", "space_group": "I-43m", "share_of_atoms": 0.188, "formation_energy_eV_per_atom": -0.258, "structure_is_from": "the Materials Project"}, {"formula": "NH3", "space_group": "P2_13", "share_of_atoms": 0.1, "formation_energy_eV_per_atom": -0.365, "structure_is_from": "the Materials Project"}, {"formula": "Cu", "share_of_atoms": 0.025}], "energy_above_that_mixture_meV_per_atom": 210}, "structure": {"cell": {"a": 7.541, "b": 9.36, "c": 10.299, "alpha": 91.84, "beta": 108.12, "gamma": 100.06}, "sites": [["N", "2i", 0.0934, 0.2846, 0.425], ["N", "2i", 0.232, 0.4998, 0.6101], ["N", "2i", 0.2341, 0.3884, 0.2414], ["H", "2i", 0.0324, 0.913, 0.7013], ["H", "2i", 0.0614, 0.7234, 0.9836], ["H", "2i", 0.0716, 0.9093, 0.957], ["H", "2i", 0.0572, 0.6681, 0.2329], ["H", "2i", 0.1065, 0.4999, 0.8184], ["H", "2i", 0.1298, 0.758, 0.759], ["H", "2i", 0.1159, 0.1856, -0.0072], ["H", "2i", 0.1554, 0.8491, 0.3754], ["H", "2i", 0.1334, 0.9409, 0.5214], ["H", "2i", 0.1885, 0.3342, 0.8434], ["H", "2i", 0.2314, 0.0263, 0.2262], ["H", "2i", 0.2713, 0.8029, 0.5412], ["H", "2i", 0.2795, 0.4088, 0.0554], ["H", "2i", 0.3672, 0.1633, 0.3625], ["H", "2i", 0.3645, -0.0185, 0.7782], ["H", "2i", 0.3904, 0.6142, 0.9722], ["H", "2i", 0.3999, 0.1721, 0.2012], ["H", "2i", 0.4205, 0.0972, 0.5789], ["H", "2i", 0.4562, 0.1264, 1.0043], ["Cu", "2i", 0.2709, 0.4596, 0.4296], ["C", "2i", 0.0032, 0.2048, 0.2921], ["C", "2i", 0.0249, 0.2775, 0.5262], ["C", "2i", 0.025, 0.1955, 0.0556], ["C", "2i", 0.0849, 0.3885, 0.7737], ["C", "2i", 0.1146, 0.3903, 0.6378], ["C", "2i", 0.142, 0.836, 0.4766], ["C", "2i", 0.1393, 0.2333, 0.207], ["C", "2i", 0.3, 0.4606, 0.1569], ["C", "2i", 0.2937, 0.1422, 0.2522], ["C", "2i", 0.3967, 0.6102, 0.1827], ["C", "2i", 0.4333, 0.678, 0.071], ["C", "2i", 0.4286, 0.0962, 0.7893], ["C", "2i", 0.454, 0.6917, 0.3141], ["C", "2i", 0.4601, 0.1598, 0.6774], ["C", "2i", 0.4808, 0.1772, 0.9167], ["O", "2i", 0.3226, 0.6057, 0.6992], ["O", "2i", 0.434, 0.6384, 0.4254]], "relaxed_in": "r²SCAN+rVV10", "before_relaxation": {"source": "a measured one from the Crystallography Open Database", "space_group": "P-1", "cell": {"a": 7.625, "b": 9.665, "c": 10.445, "alpha": 90.65, "beta": 108.05, "gamma": 100.71}, "sites": [["N", "2i", 0.0932, 0.2895, 0.4263], ["N", "2i", 0.2296, 0.4963, 0.6106], ["N", "2i", 0.2401, 0.3883, 0.2471], ["H", "2i", 0.0252, 0.8901, 0.6947], ["H", "2i", 0.0342, 0.7349, 0.971], ["H", "2i", 0.037, 0.8942, 0.9453], ["H", "2i", 0.0403, 0.6694, 0.2414], ["H", "2i", 0.0947, 0.4776, 0.8063], ["H", "2i", 0.1054, 0.7567, 0.755], ["H", "2i", 0.1297, 0.1949, 0.0184], ["H", "2i", 0.1348, 0.8535, 0.3847], ["H", "2i", 0.1402, 0.9167, 0.5233], ["H", "2i", 0.1746, 0.3385, 0.83], ["H", "2i", 0.2492, 0.0545, 0.2541], ["H", "2i", 0.2532, 0.7998, 0.517], ["H", "2i", 0.2838, 0.4152, 0.0773], ["H", "2i", 0.3687, 0.1789, 0.362], ["H", "2i", 0.3814, 0.0125, 0.79], ["H", "2i", 0.3899, 0.6223, 0.9881], ["H", "2i", 0.3926, 0.1733, 0.2186], ["H", "2i", 0.4219, 0.1159, 0.6018], ["H", "2i", 0.4731, 0.1413, 0.9959], ["Cu", "2i", 0.2743, 0.4597, 0.4322], ["C", "2i", 0.0068, 0.2101, 0.2949], ["C", "2i", 0.0257, 0.2795, 0.5276], ["C", "2i", 0.0419, 0.1973, 0.0665], ["C", "2i", 0.0828, 0.3831, 0.7699], ["C", "2i", 0.1134, 0.3875, 0.6356], ["C", "2i", 0.1393, 0.8325, 0.4746], ["C", "2i", 0.1489, 0.237, 0.216], ["C", "2i", 0.302, 0.4607, 0.1605], ["C", "2i", 0.3042, 0.1528, 0.2679], ["C", "2i", 0.3943, 0.6071, 0.1838], ["C", "2i", 0.4257, 0.6749, 0.07], ["C", "2i", 0.4352, 0.108, 0.7969], ["C", "2i", 0.4548, 0.687, 0.3102], ["C", "2i", 0.4613, 0.1697, 0.6835], ["C", "2i", 0.4913, 0.1845, 0.9205], ["O", "2i", 0.3154, 0.598, 0.6984], ["O", "2i", 0.4372, 0.6328, 0.4236]]}}, "measured": ["Measured at 180 K: a = 7.625 Å, b = 9.665 Å, c = 10.445 Å, α = 90.65°, β = 108.05° and γ = 100.71° (Costes et al., Dalton transactions, 2014; COD 7031122). The relaxed volume is 5.5% smaller. In the measured cell, the relaxed fractional coordinates put every atom but H within 0.18 Å of its measured place, and every H within 0.38 Å. A measured place of H is often rough, above all where it was found with X-rays, which hardly see H and put it too near the atom that it is bonded to."], "notes_on_the_results": {"notes": ["DFT reaches this structure both by itself and after a learned potential has taken the relaxation's first steps. No distortion of lower symmetry was looked for, except any that an order of spins or orbitals brings, so the crystal may be unstable against one.", "The lowest orders that were compared lie within 1 meV per magnetic atom of each other, so in this method the crystal would order only below about 10 K, if at all, unless other pairs of spins couple more strongly.", "Some of its opposed spins lie within one molecule or ion, so they may only be paired there, with no long-range order.", "Its volume ends 6% smaller than in the measured structure from which it began. The calculation leaves out thermal and zero-point expansion.", "The strongest bonds, judged by their lengths, form separate CuC₁₅O₂N₃H₁₉ groups, and the shortest contact between those is H–H at 2.13 Å. Between atoms other than H it is Cu–O at 2.60 Å.", "The band gap is direct, at the zone-boundary point k = (0, 0.5, −0.5). Here k is in the reciprocal axes of the conventional cell."]}, "run_times": {"relaxation_and_ground_state": ["The learned potential PET-MAD, first guess at the structure, which DFT may not use (80 atoms): 82 s on 4 vCPUs (AMD EPYC).", "r²SCAN+rVV10 single point, 25 runs: from 9 s (80 atoms, 12 k-points, light settings) to 25 s (160 atoms, 6 k-points, spin-polarised, light settings) on 16 vCPUs, summing to 7.5 min.", "r²SCAN+rVV10 relaxation, 4 runs (80 atoms, spin-polarised): from 39 s (12 k-points, 11 steps) to 3.2 min (75 k-points, 2 steps) on 16 vCPUs (AMD EPYC), summing to 6.5 min.", "r²SCAN+rVV10 single point with band energies, 2 runs (80 atoms, 75 k-points, spin-polarised): 2.2 min (bands at 32 k-points) and 3.8 min (bands at 95 k-points) on 16 vCPUs (AMD EPYC).", "Together these used 5.4 vCPU-hours."]}}